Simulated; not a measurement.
{"formula": "C8H7CdFO6", "space_group": "P-1", "property": "band gap", "method": {"name": "HSE06, without phonons or spin–orbit coupling, but for the values that name the coupling", "program": "dft"}, "notes": ["HSE06's band edges were sought on its k-mesh, at points where the ground state's bands lie at or near their edges, and where its own levels pointed to a narrower gap. So a place that symmetry doesn't fix is usually taken from those bands, and is only rough.", "Coordinates of k are in the reciprocal axes of the conventional cell."], "structure": {"cell": {"a": 6.788, "b": 7.224, "c": 10.756, "alpha": 103.43, "beta": 94.27, "gamma": 115.89}, "sites": [["Cd", "2i", 0.2407, 0.1957, 0.4473], ["H", "2i", 0.0242, 0.7642, 0.3223], ["H", "2i", 0.1126, 0.3477, 0.2482], ["H", "2i", 0.1713, 0.6873, 0.0691], ["H", "2i", 0.2024, 0.4858, 0.8573], ["H", "2i", 0.2188, 0.0581, 0.1008], ["H", "2i", 0.2698, 0.8425, 0.299], ["H", "2i", 0.3583, 0.5192, 0.306], ["C", "2i", 0.2004, 0.7578, 0.9895], ["C", "2i", 0.2161, 0.6442, 0.8706], ["C", "2i", 0.2272, 0.9648, 0.0086], ["C", "2i", 0.2584, 0.7362, 0.7684], ["C", "2i", 0.2702, 0.0537, 0.9065], ["C", "2i", 0.2857, 0.9453, 0.7859], ["C", "2i", 0.2908, 0.616, 0.6448], ["C", "2i", 0.3221, 0.0534, 0.6799], ["O", "2i", 0.1568, 0.9831, 0.5878], ["O", "2i", 0.1432, 0.8747, 0.2945], ["O", "2i", 0.2025, 0.4128, 0.6194], ["O", "2i", 0.2554, 0.3647, 0.2863], ["O", "2i", 0.4053, 0.721, 0.5754], ["O", "2i", 0.5077, 0.2105, 0.6902], ["F", "2i", 0.2974, 0.2546, 0.9249]], "relaxed_in": "r²SCAN+rVV10", "starting_structure": "a measured one from the Crystallography Open Database"}, "values": {"band_gap_eV": 4.63, "gap_type": "indirect", "valence_top_at": "zone-boundary point k = (0.5, −0.5, 0.5)", "conduction_bottom_at": "Γ", "least_direct_gap_eV": 4.68, "least_direct_gap_at": "near k = (0.03, 0.13, −0.19)", "band_gap_with_spin_orbit_eV": 4.63}, "ground_state": {"method": "r²SCAN+rVV10", "program": "dft", "energy_above_hull_meV_per_atom": 173, "band_gap_eV": 3.76, "magnetic_order": "none"}, "notes_on_the_results": {"notes": ["Spin–orbit coupling doesn't change the gap in r²SCAN on this structure, and so is taken not to change HSE06's."], "on_the_method": {"known_error": "In our tests on crystals other than halides to which it gave 4 to 6 eV, HSE06 missed 14 measured band gaps by 0.4 eV on average, nearly always too narrow, and 28 edges of absorption by as much, either way."}}, "run_times": {"this_property": ["HSE06 single point with band energies (46 atoms, 18 k-points, bands at 7 k-points): 50 s on 16 vCPUs (AMD EPYC).", "r²SCAN single point, 2 runs (46 atoms): 9 s (24 k-points) and 29 s (90 k-points) on 16 vCPUs (AMD EPYC).", "r²SCAN single point with band energies, 3 runs (46 atoms, 24 k-points): from 13 s (bands at 30 k-points) to 32 s (bands at 105 k-points) on 16 vCPUs (AMD EPYC), summing to 67 s.", "r²SCAN+SOC single point with band energies (46 atoms, 24 k-points, with a search for the band edges over many further k-points): 35 s on 16 vCPUs (AMD EPYC).", "Together these used 51 vCPU-minutes.", "Of these, the runs added for a study of the band edges with spin–orbit coupling (methods run: r²SCAN, r²SCAN+SOC) used 37 vCPU-minutes.", "A calculation may also rest on runs that weren't added for it."]}}